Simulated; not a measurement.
{"formula": "NaRhZrO4", "space_group": "Imma", "property": "point defect", "of": {"defect": "N on O's site", "site": ["O", "8h", 0, 0.0485, 0.2469]}, "method": {"name": "DD-RSH-CAM supercell at one k-point, with the atoms held where r²SCAN left them after a search in PBEsol, and corrected for its size", "program": "VASP 6.6.1, with our DFT code for the band gap and the permittivities, and pydefect 0.10.1 for the correction", "known_error": "Four deep acceptors' levels were 0.4 to 1.2 eV deeper than measured."}, "notes": ["Charges from +1 to −1 were calculated, in a supercell of 84 atoms whose images lie 10.7 Å apart. There, at one mean-value k-point, away from Γ, VASP relaxed nine defect structures with PBEsol, and then, with r²SCAN, the best at each charge that the defect held. A relaxation stops, often at its first step in the second functional, once it is predicted to gain under 4 meV more in the first or 8 meV in the second, and that gain is counted. One that runs out of steps may have up to 50 meV left. The size correction (after Kumagai and Oba) uses a static permittivity of 17 to 20 by axis. Of two sites it is on the one that is lowest at a charge of −1, by 0.30 eV in PBEsol. Its other charges were started only there, and on another site its levels may differ.", "VASP then ran DD-RSH-CAM on four of the defect's structures and on the perfect cell, with the atoms held. Those are the states that were stable in r²SCAN or might become so, and the hybrid hasn't tested any other charge. The valence-band top is the perfect cell's highest level, moved by r²SCAN's step from its k-point to the true top, and the gap of 4.7 eV is DD-RSH-CAM's by our DFT code. DD-RSH-CAM's share of exact exchange falls from 100% at short range to 21% at long range, which is the inverse of the crystal's electronic permittivity, and is half way between at 0.4 Å. Where a band edge is made of d levels whose shell isn't full, DD-RSH-CAM's gap can be far too wide: by 1 to 3 eV in the monoxides from MnO to NiO (Liu et al., 2020, J. Phys.: Condens. Matter 32, 015502). In our tests it is 0.7 eV too wide in TiO₂, whose shell is empty, and in LiCoO₂, whose cobalt has no moment, it is 6.5 eV where HSE06 gives 4.2.", "Only the nearest neighbours are listed, so longer bonds may be left out.", "The remaining notes are on the crystal's structure and ground state.", "In our tests on compounds of Rh, Ir, Pd, Pt or Au with oxygen or a halogen, the gap in r²SCAN was typically 30 to 50% narrower than HSE06's, which may itself be too wide."], "caution": "Some of these results are doubtful; see the notes after them.", "structure": {"cell": {"a": 6.469, "b": 6.528, "c": 8.451}, "sites": [["Na", "4e", 0, 0.25, 0.6178], ["Rh", "4c", 0.25, 0.25, 0.25], ["Zr", "4a", 0, 0, 0], ["O", "8h", 0, 0.0485, 0.2469], ["O", "8i", 0.2067, 0.25, 0.0043]], "relaxed_in": "r²SCAN", "starting_structure": "a calculated one from the Alexandria database"}, "values": {"host_band_gap_eV": 4.73, "stable_charges": [1, 0, -1], "transition_levels": [{"charges": "+1/0", "above_valence_band_eV": 0.6, "below_conduction_band_eV": 4.13}, {"charges": "0/-1", "above_valence_band_eV": 2.65, "below_conduction_band_eV": 2.08}]}, "ground_state": {"method": "r²SCAN", "program": "our DFT code", "energy_above_hull_meV_per_atom": 107, "magnetic_order": "none"}, "notes_on_the_results": {"notes": ["As the Fermi level rises through the gap, the defect's charge goes from +1 to 0, then −1. (+1/0) lies 0.60 eV above the valence-band top and 4.13 eV below the conduction-band bottom. (0/−1) lies 2.65 eV above the valence-band top and 2.08 eV below the conduction-band bottom.", "Counting from the valence-band top, the study from r²SCAN's energies, in HSE06's gap of 3.1 eV, has (+1/0) at 0.84 eV; (0/−1) at 1.80 eV. That puts (+1/0) 2.24 eV and (0/−1) 1.28 eV below HSE06's conduction-band bottom.", "At a charge of −1, it has 2 Rh at 2.06 Å, 1 Zr at 2.08 Å and 1 Na at 2.30 Å, where O had 2 Rh at 2.08 Å, 1 Zr at 2.11 Å and 1 Na at 2.26 Å. At a charge of 0, with one unpaired electron and 67% of the atoms' spin on one N, it has 2 Rh at 1.98 Å, 1 Zr at 2.19 Å and 1 Na at 2.37 Å, where O had 2 Rh at 2.08 Å, 1 Zr at 2.11 Å and 1 Na at 2.26 Å. At a charge of +1, it has 2 Rh at 1.92 Å, 1 Zr at 2.25 Å and 1 Na at 2.41 Å, where O had 2 Rh at 2.08 Å, 1 Zr at 2.11 Å and 1 Na at 2.26 Å.", "At a charge of +1, DD-RSH-CAM leaves a force of 1.8 eV/Å, net of any in the perfect cell, on an atom, so that state might gain up to some tenths of an eV by relaxing."]}, "run_times": {"this_property": ["Our DFT code, r²SCAN DFPT permittivity and Born charges with their ground state (14 atoms, 96 k-points, further k-points of its own for the field's response): 16 s on 16 vCPUs (Intel Xeon).", "Our DFT code, RPA@r²SCAN dielectric matrix at one q-point with its ground state (14 atoms, 4 k-points, 744 empty bands, 150 eV screening cutoff): 21 s on 16 vCPUs (Intel Xeon).", "Our DFT code, DD-RSH-CAM single point (14 atoms, 4×4×4 k-mesh): 46 s on 16 vCPUs (Intel Xeon).", "Our DFT code, DD-RSH-CAM's screened stand-in single point with band energies (14 atoms, 4×4×4 k-mesh, bands at 4 k-points): 90 s on 16 vCPUs (Intel Xeon).", "Our DFT code, r²SCAN single point (14 atoms, 4×4×4 k-mesh): 6 s on 4 vCPUs (Intel Xeon).", "Our DFT code, HSE06 single point with band energies (14 atoms, 4×4×4 k-mesh, bands at 4 k-points): 80 s on 16 vCPUs (Intel Xeon).", "Our DFT code, r²SCAN single point with band energies (14 atoms, 5×5×5 k-mesh, bands at 4 k-points): 10 s on 4 vCPUs (Intel Xeon).", "Our DFT code, r²SCAN DFPT Γ-point phonons, permittivity and Born charges with their ground state (14 atoms, 96 k-points, further k-points of its own for the field's response): 65 s on 16 vCPUs (Intel Xeon).", "pydefect, finite-size charge corrections, 20 runs: 2 to 4 s each on 4 vCPUs (AMD EPYC), summing to 57 s.", "Its runs, timed or not, include those on the perfect crystal, and the semilocal search for the defect's structures."]}}